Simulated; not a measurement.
{"formula": "SrSe4Br6", "space_group": "P-1", "property": "electric field gradients and quadrupole couplings", "method": {"name": "r²SCAN+rVV10", "program": "dft", "known_error": "In our tests on 74 crystals, 83 quadrupole couplings of various elements lay typically 10% from the measured ones, and within 25% four times in five, though small ones can be far off."}, "notes": ["The gradients are for atoms at rest. Vzz is the tensor's principal value of largest size. A coupling is the size of eQVzz/h, for the isotope's tabulated quadrupole moment Q (Stone, IAEA, INDC(NDS)-0833, 2021). A site's number counts its element's sites in the structure's order.", "The remaining notes are on the crystal's structure and ground state.", "The gap of a halide in r²SCAN+rVV10 is typically 25 to 35% too narrow, by our tests."], "caution": "The crystal's structure or ground state is in some doubt; see the notes after the results.", "values": {"sites": {"Sr": {"Vzz_1e21_V_per_m2": -5.88, "asymmetry": 0.48, "isotope": "87Sr", "quadrupole_coupling_size_MHz": 43.3, "highest_NQR_line_MHz": 7.09}, "Se1": {"Vzz_1e21_V_per_m2": 33.7, "asymmetry": 0.68}, "Se2": {"Vzz_1e21_V_per_m2": -72.4, "asymmetry": 0.2}, "Br1": {"Vzz_1e21_V_per_m2": 53.0, "asymmetry": 0.16, "Vzz_axis": "towards a neighbouring Se", "isotope": "79Br", "quadrupole_coupling_size_MHz": 395, "highest_NQR_line_MHz": 198}, "Br2": {"Vzz_1e21_V_per_m2": 26.8, "asymmetry": 0.16, "Vzz_axis": "towards a neighbouring Se", "isotope": "79Br", "quadrupole_coupling_size_MHz": 200, "highest_NQR_line_MHz": 100}, "Br3": {"Vzz_1e21_V_per_m2": 23.5, "asymmetry": 0.57, "Vzz_axis": "towards a neighbouring Se", "isotope": "79Br", "quadrupole_coupling_size_MHz": 175, "highest_NQR_line_MHz": 92.3}}}, "structure": {"cell": {"a": 6.532, "b": 7.233, "c": 8.259, "alpha": 80.35, "beta": 63.31, "gamma": 86.07}, "sites": [["Sr", "1a", 0, 0, 0], ["Se", "2i", 0.0944, 0.5468, 0.6539], ["Se", "2i", 0.2251, 0.6182, 0.3144], ["Br", "2i", 0.1156, 0.1456, 0.278], ["Br", "2i", 0.2923, 0.6627, 0.9518], ["Br", "2i", 0.3697, 0.2292, 0.6374]], "relaxed_in": "r²SCAN+rVV10", "starting_structure": "a calculated one from the Alexandria database"}, "ground_state": {"method": "r²SCAN+rVV10", "program": "dft", "energy_above_hull_meV_per_atom": 60, "magnetic_order": "none"}, "notes_on_the_results": {"notes": ["By Löwdin's projections, Br1's p orbital along the axis of Vzz holds 1.43 electrons, and the two across it 1.91 each on average; Br2's p orbital along the axis of Vzz holds 1.63 electrons, and the two across it 1.88 each on average; Br3's p orbital along the axis of Vzz holds 1.64 electrons, and the two across it 1.86 each on average. These counts move charge from anions to cations, so they compare only between sites with like neighbours, and to about 0.03 electron. In our tests such counts followed large changes of a gradient, but not always those of about 10%.", "The remaining notes are on the crystal's structure and ground state.", "The crystal's relaxation moved far from the starting structure."]}, "run_times": {"this_property": ["r²SCAN+rVV10 single point with electric field gradients (11 atoms, 120 k-points): 10 s on 16 vCPUs (Intel Xeon).", "r²SCAN+rVV10 single point (11 atoms, 120 k-points): 12 s on 16 vCPUs (Intel Xeon).", "Together these used 5.9 vCPU-minutes."]}}